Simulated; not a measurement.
{"formula": "KCrAs2OSe6", "space_group": "C2", "property": "relaxed structure and formation energy", "method": {"name": "r²SCAN+rVV10", "program": "dft"}, "notes": ["A learned potential took the relaxation's first steps, and DFT finished it. No distortion of lower symmetry was looked for, except any that an order of spins or orbitals brings, so the crystal may be unstable against one.", "The hull is built from a list of measured and predicted phases of these elements, in the same method. Most of those were relaxed by a learned potential and then loosely by DFT, which in a few left the potential's cell as it was.", "In our tests the cohesive energies of 22 transition metals missed by 0.4 eV per atom on average, and a compound carries its elements' errors in proportion.", "A label such as Se1 counts that element's sites, in the structure's order.", "Our list of phases has no other structure of this formula, so none was compared.", "Its gap is called direct or indirect in the zone of the magnetic cell, which is twice as large as the crystal's primitive cell and folds its bands.", "Without a U, the gap in r²SCAN+rVV10 of a compound with moments on an open d shell can be several times too narrow.", "r²SCAN+rVV10 can choose the wrong magnetic order, or give one to a crystal that really has none."], "caution": "Some of these results are doubtful; see the notes after them.", "values": {"formation_energy_eV_per_atom": -0.577, "energy_above_hull_meV_per_atom": 156, "cohesive_energy_eV_per_atom": 3.29, "band_gap_eV": 1.33, "gap_is_direct": false, "least_direct_gap_eV": 1.4, "density_g_per_cm3": 4.15, "volume_Å3_per_atom": 26.58, "magnetic_order": "antiferromagnetic", "kind_of_order_is_decided_in_this_method": true, "net_moment_μB_per_formula_unit": 0.0, "dimensions_of_bonding": 3, "is_polar": true, "nearest_neighbours_Å": {"As–O": 1.81, "As–Se": 2.29, "Cr–Se": 2.52, "K–Se": 3.4}, "neighbours": {"K": "6 Se (2 at 3.40, 2 at 3.41 and 2 at 3.61 Å) and 2 O at 3.46 Å [2 more Se at 4.25 Å]", "Cr": "6 Se (2 at 2.52, 2 at 2.55 and 2 at 2.59 Å) [CrSe₆ octahedron, angles 83 to 101°]", "As": "1 O at 1.81 Å and 3 Se (1 at 2.29 and 2 at 2.30 Å) [AsOSe₃ tetrahedron, angles 100 to 123°]", "O": "2 As at 1.81 Å (127° apart) and 2 K at 3.46 Å", "Se1, Se2 and Se3": "1 As at 2.29 to 2.30 Å, 1 Cr at 2.52 to 2.59 Å (As–Se–Cr 84 to 109°) and 1 K at 3.40 to 3.61 Å"}, "shortest_distances_of_other_pairs_Å": {"K–As": 4.03}, "lowest_mixture_of_other_formulas": [{"formula": "KAs2Se4", "space_group": "P-1", "share_of_atoms": 0.606, "formation_energy_eV_per_atom": -0.458, "structure_is_by_analogy": true}, {"formula": "Cr2O3", "space_group": "R-3c", "share_of_atoms": 0.151, "formation_energy_eV_per_atom": -2.488, "structure_is_from": "the Materials Project"}, {"formula": "Se", "share_of_atoms": 0.139}, {"formula": "KCr5Se8", "space_group": "C2/m", "share_of_atoms": 0.061, "formation_energy_eV_per_atom": -0.95, "structure_is_from": "the Materials Project"}, {"formula": "CrAsSe3", "space_group": "Pnma", "share_of_atoms": 0.043, "formation_energy_eV_per_atom": -0.492, "structure_is_by_analogy": true}], "energy_above_that_mixture_meV_per_atom": 156}, "structure": {"cell": {"a": 8.562, "b": 10.757, "c": 6.458, "beta": 100.54}, "sites": [["K", "2a", 0, 0, 0], ["Cr", "2b", 0, 0.4739, 0.5], ["As", "4c", 0.1914, 0.8101, 0.57], ["O", "2b", 0, 0.8853, 0.5], ["Se", "4c", 0.1547, 0.6318, 0.7519], ["Se", "4c", 0.1718, 0.4614, 0.2225], ["Se", "4c", 0.1836, 0.3106, 0.716]], "relaxed_in": "r²SCAN+rVV10", "before_relaxation": {"source": "a calculated one from the Open Quantum Materials Database", "space_group": "C2", "cell": {"a": 8.718, "b": 10.933, "c": 6.617, "beta": 98.38}, "sites": [["K", "2a", 0, 0, 0], ["Cr", "2b", 0, 0.4257, 0.5], ["As", "4c", 0.188, 0.7642, 0.5693], ["O", "2b", 0, 0.8409, 0.5], ["Se", "4c", 0.1516, 0.5827, 0.7431], ["Se", "4c", 0.1753, 0.4094, 0.2195], ["Se", "4c", 0.1811, 0.2672, 0.7139]]}}, "notes_on_the_results": {"notes": ["The crystal's relaxation moved far from the starting structure.", "Through its 6 Se, Cr shares edges with 2 As, and corners with 2 As. Through its 1 O and 3 Se, As shares an edge with 1 Cr, and corners with 1 Cr and 1 As (As–O–As 127°). That count leaves out K.", "The formation energy is relative to bcc K, antiferromagnetic bcc Cr, grey As, O₂ molecules and trigonal Se."], "on_the_method": {"known_error": "On compounds with a large volume per atom in our tests, it missed measured formation enthalpies by 0.06 eV per atom and volumes by 1.7% on average. Its competing phases and elements may have used any of our builds. Put on one zero, their energies agreed within 0.13 meV per atom in nine of ten, but about one magnetic run in fifty ended in another state."}}, "run_times": {"relaxation_and_ground_state": ["The learned potential PET-OMat, first guess at the structure, which DFT may not use (11 atoms): 8 s on 4 vCPUs (Intel Xeon).", "r²SCAN+rVV10 single point, 6 runs (11 atoms): from 12 s (24 k-points, light settings) to 36 s (36 k-points, spin-polarised) on 4 vCPUs (Intel Xeon), summing to 2.2 min.", "r²SCAN+rVV10 single point, 7 runs (spin-polarised): from 9 s (22 atoms, 12 k-points, light settings) to 99 s (22 atoms, 72 k-points) on 16 vCPUs, summing to 2.8 min.", "r²SCAN+rVV10 relaxation (11 atoms, 36 k-points, spin-polarised, 8 steps): 22 s on 16 vCPUs (Intel Xeon).", "r²SCAN+rVV10 single point with band energies, 4 runs (22 atoms, 72 k-points, spin-polarised): from 63 s (bands at 29 k-points) to 3.9 min (bands at 76 k-points) on 16 vCPUs (Intel Xeon), summing to 8.3 min.", "Together these used 3.2 vCPU-hours."]}}